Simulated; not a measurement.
{"formula": "Ti6Ru7Al16", "space_group": "Fm-3m", "property": "surface energy and work function", "of": {"face": "(1 1 1)", "terminations": ["half a plane of Ti, with 3 Al at 0.35 Å beneath it as cut", "half a plane of Ti, with 3 Al at 1.19 Å beneath it as cut"]}, "method": {"name": "r²SCAN on a slab", "program": "dft", "known_error": "In our r²SCAN tests on four faces of Fe and Ni, work functions were 0.25 to 1.0 eV too low, and Fe's mean surface energy matched measurement; other magnets' are untested."}, "notes": ["The slab was started in the crystal's magnetic order, and no other was tried at the face.", "The surface stress is rough: in our test on one face of a metal, it went from 0.8 to 1.9 N/m with the mesh and the thickness.", "The moments are sizes, for each element's outermost atoms, however deep those lie. Each is within a sphere whose radius is about 0.4 of its atom's shortest bond, so a change in that bond at the face changes the value by that alone.", "The cut leaves half of one plane on each side, and a face that ends in a whole plane can have very different values.", "The cut breaks 19.0 Al–Al (2.75 to 3.12 Å), 19.0 Ti–Al (2.78 to 2.91 Å), 11.1 Ru–Al (2.47 to 2.65 Å), 9.5 Ti–Ru (3.05 to 3.06 Å) and 4.8 Ti–Ti (3.57 to 3.59 Å) bonds per nm², for the two new faces together.", "The slab's two sides differ, so its energy and stress are their means, and any pair of numbers is in the order of the terminations.", "The slab is bare and stoichiometric. A learned potential (PET-OMat) chose its cut and starting positions, from which r²SCAN relaxed it, with its middle held. A reconstruction may have been missed, and no other thickness was tried.", "The remaining notes are on the crystal's structure and ground state.", "r²SCAN can give a metal moments that are too large, or that the real one lacks, and can choose the wrong order."], "caution": "Some of these results are doubtful; see the notes after them.", "values": {"mean_surface_energy_J_per_m2": 1.88, "work_function_eV": [3.97, 3.89], "mean_tensile_surface_stress_averaged_over_directions_N_per_m": 1.0, "outer_atoms_move_out_from_slab_middle_A": [{"Ti": {"least": -0.62, "greatest": -0.36}}, {"Ti": -0.49}], "moment_within_spheres_of_topmost_atoms_μB": [{"Ti": {"least": 0.3, "greatest": 1.12}}, {"Ti": 0.32}], "their_moment_within_spheres_in_the_crystal_μB": [{"Ti": 0.56}, {"Ti": 0.56}]}, "structure": {"cell": {"a": 12.073}, "sites": [["Ti", "24e", 0.2905, 0, 0], ["Ru", "4a", 0, 0, 0], ["Ru", "24d", 0, 0.25, 0.25], ["Al", "32f", 0.12, 0.12, 0.12], ["Al", "32f", 0.3414, 0.3414, 0.3414]], "relaxed_in": "r²SCAN", "starting_structure": "a calculated one from the Materials Project", "slab": {"atoms": 116, "thickness_A": 13.9, "surface_cell": {"a": 8.55, "b": 14.77, "gamma": 90.0}}}, "ground_state": {"method": "r²SCAN", "program": "dft", "energy_above_hull_meV_per_atom": 97, "magnetic_order": "antiferromagnetic", "kind_of_order_is_decided_in_this_method": false}, "notes_on_the_results": {"notes": ["Those differ slightly, which adds to the error of any difference between the runs, and can by itself fail a check.", "Another cut of this face gives 1.85 J/m², as the mean of its two sides.", "The remaining notes are on the crystal's structure and ground state.", "The magnetic order is undecided, since the lowest states are too close to rank with confidence.", "In its magnetic order, a distortion strains the crystal by up to 0.2% and shifts atoms by up to 0.01 Å, which is averaged out in the structure that is given."]}, "run_times": {"this_property": ["The learned potential PET-OMat, first guess at the structure, which DFT may not use (58 atoms): 12 s on 4 vCPUs (AMD EPYC).", "The learned potential PET-OMat, screening and relaxations of candidate slabs, 5 runs: from 9 s (at most 96 atoms) to 7.4 min (at most 175 atoms, 6 faces) on 16 vCPUs (AMD EPYC), summing to 14 min.", "r²SCAN relaxation in a fixed cell, 4 runs (spin-polarised, cell with vacuum): from 4.1 min (58 atoms, 25 k-points, 6 steps) to 29 min (116 atoms, 15 k-points, 17 steps) on 16 vCPUs (AMD EPYC), summing to 60 min.", "r²SCAN single point, 8 runs (spin-polarised): from 1.8 min (58 atoms, 294 k-points) to 14 min (116 atoms, 35 k-points, cell with vacuum) on 16 vCPUs (AMD EPYC), summing to 44 min.", "r²SCAN relaxation in a fixed cell (58 atoms, 25 k-points, spin-polarised, cell with vacuum, 4 steps): 36 min on 16 vCPUs (Intel Xeon).", "Together these used 41 vCPU-hours.", "These runs were for 5 cuts of its faces together."]}}